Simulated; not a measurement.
{"formula": "Ca3AuGa3Sn2", "space_group": "P-62m", "property": "optical response and colour of a metal", "method": {"name": "r²SCAN", "program": "dft", "known_error": "In our tests on 21 metals, its reflectance near 633 nm missed the measured one by 4 percentage points in the median, but by 19 to 28 in copper, TiN and AuAl₂, and in an earlier test by 38 in VN."}, "notes": ["The spectrum is that of independent particles, without local fields or spin–orbit coupling. The free electrons' damping isn't calculated, but taken as 0.1 eV. The transitions between bands are smeared by 0.1 eV, and their lifetimes, which would smooth peaks and dips, are left out.", "A reflectance is a flat surface's at normal incidence, and the colour is that of its mirror reflection in daylight. They and ε are means over polarisations. The film is free-standing and has that mean ε, and the sunlight is AM1.5G. The sphere is far smaller than the wavelength, and a value for a range is a mean over photon energy. The dip is the lowest clear local minimum from 390 to 750 nm, and its place is only rough.", "The lowest plasmon is taken as the first energy at which ε₁ rises through zero with an ε₂ under 2, or under 5 if that zero is sharp. The strongest peak of energy loss can lie far higher. Over 8 eV ε₁ often grazes zero, so the plasmon can be many eV wide, and another zero could have counted. Its energy hasn't been tested against measurement."], "values": {"unscreened_plasma_energy_of_free_electrons_eV": 3.17, "least_unscreened_plasma_energy_over_polarisations_eV": 2.97, "polarisation_of_plasmon_and_onset": "along c", "lowest_plasmon_eV": 13.28, "interband_onset_eV": null, "reflectance_percent": {"450 nm": 59, "550 nm": 65, "633 nm": 63, "650 nm": 62}, "permittivity_at_633_nm": {"ε1": -2.7, "ε2": 34}, "dip_in_reflectance": {"wavelength_nm": 420, "reflectance_percent": 54}, "interband_ε2": {"0.5 eV": 8.1, "0.75 eV": 12, "1 eV": 33, "1.25 eV": 58, "1.5 eV": 33, "2 eV": 34, "3 eV": 12, "5 eV": 4.6}, "plasmonic_quality_−ε1/ε2_at_633_nm": 0.08, "colour_CIELAB": {"L*": 84, "a*": -2, "b*": 5, "C*": 5}, "sunlight_absorbed_by_an_opaque_piece_percent": 39, "daylight_through_a_10_nm_film_percent": 16, "width_of_hyperbolic_range_eV": 0.02, "absorption_of_a_small_sphere_in_water_um2_per_um3": {"400 to 700 nm": 14, "700 to 1350 nm": 3.2}, "mean_interband_ε2_from_800_to_2500_nm": 32}, "structure": {"cell": {"a": 7.323, "c": 4.501}, "sites": [["Ca", "3f", 0.4084, 0, 0], ["Au", "1a", 0, 0, 0], ["Ga", "3g", 0.77, 0, 0.5], ["Sn", "2d", "1/3", "2/3", 0.5]], "relaxed_in": "r²SCAN", "starting_structure": "a calculated one from the Alexandria database"}, "ground_state": {"method": "r²SCAN", "program": "dft", "energy_above_hull_meV_per_atom": 64, "magnetic_order": "none"}, "notes_on_the_results": {"notes": ["The free electrons' plasma energy is 3.17 eV (3.0 across c and 3.5 along c). The plasmon is given for light polarised along c, where the crystal conducts best. That polarisation's ε₁ first rises through zero at 0.63 eV, but with an ε₂ of 10 that is too damped to count as a plasmon. The lowest zero that is sharp, or has little loss, is the plasmon at 13.28 eV.", "Up to 8 eV, the mean ε₂ of the transitions between bands has a local peak of 59 at 1.2 eV. For light polarised along c, the ε₂ of the transitions between bands is already over 1 at 0.3 eV, the lowest energy that is looked at, so no onset is given. A clear window, in which it stays under 1 just above the plasmon, is looked for only where the plasmon lies under 5 eV.", "At 633 nm, depending on the polarisation, it reflects 65% across c and 59% along c, a contrast of 6 points.", "Between 0.5 and 5 eV, a small sphere of it in water absorbs with its most prominent peak at 2.84 eV, where its cross-section for each volume is 24 μm² per μm³ and ε is −0.89 + 6.4i for the polarisation that absorbs most. By 5 eV that cross-section has risen further, to 131. The sphere's plasmon needs ε₁ near −3.5 and a small ε₂.", "From 2.88 eV to 3.45 eV, ε₁ is negative for one polarisation and positive for another, and that is the widest of several such stretches. But to count as hyperbolic it has to be larger in size than ε₂ in both, and no such range is 0.05 eV wide. Within that stretch it comes nearest at 3.08 eV, where ε is −10 + 13i across c and 4.9 + 8.6i along c."]}, "run_times": {"this_property": ["r²SCAN single point with independent-particle optics (9 atoms, 360 k-points, 133 bands, k·p interpolation between the k-points): 1.7 min on 4 vCPUs (AMD EPYC)."]}}